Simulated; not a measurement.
{"formula": "UO2", "space_group": "Fm-3m", "property": "the elastic constants, and the bulk, shear and Young's moduli", "method": {"name": "small strains, starting from the crystal as relaxed in optB88-vdW", "program": "VASP 6.6.1", "run_in": "optB88-vdW", "as_run": ["VASP strained the relaxed crystal, in optB88-vdW."], "in_general": "The cell is strained slightly along each independent direction, its atoms are relaxed, and the elastic constants are read from the stresses, in the ground state's own method and magnetic order. The moduli are Hill's means for a dense polycrystal at 0 K. They say how a perfect crystal gives at first, and nothing of when it yields or breaks. Our DFT code, VASP or ABINIT gives the forces and stresses, and our own scripts fit the constants to them. Outside our DFT code they also relax the atoms, and they correct VASP's stress for its cutoff.", "caveats": ["The ground state's runs didn't search the filling of the open d or f shell, so a state of lower energy, perhaps with a gap, may have been missed."]}, "notes": ["VASP strained the relaxed crystal, in optB88-vdW."], "values": {"bulk_modulus_in_GPa": 206, "shear_modulus_in_GPa": 91, "Young's_modulus_in_GPa": 237}, "structure": {"cell": {"a": 5.422}, "sites": [["U", "4a", 0, 0, 0], ["O", "8c", 0.25, 0.25, 0.25]], "relaxed_in": "optB88-vdW", "starting_structure": "a measured one from the Crystallography Open Database"}, "notes_on_the_results": {"notes": ["Elastic constants in GPa (atoms relaxed under strains of about 2%): C₁₁ = 378, C₁₂ = 121, C₄₄ = 71.5.", "A polycrystal, by Hill's mean: bulk modulus 206 GPa, shear modulus 90.6 GPa, Young's modulus 237 GPa, Poisson's ratio 0.31."]}, "run_times": {"this_calculation": ["The learned potential PET-OMat, finite-difference Hessian to precondition DFT's relaxation, 3 runs (3 atoms): 1 to 9 s each on 4 vCPUs (AMD EPYC), summing to 19 s.", "VASP, optB88-vdW relaxation in a fixed cell for the elastic constants, 3 runs (3 atoms, 19×19×19 k-mesh, spin-polarised): from 90 s (1 step) to 32 min (3 steps) on 16 vCPUs (AMD EPYC), summing to 44 min.", "Together these used 12 vCPU-hours."]}}